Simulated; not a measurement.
{"formula": "SrIn4", "space_group": "I4/mmm", "property": "Seebeck coefficient against doping and temperature", "of": {"carriers": "holes"}, "method": {"name": "Boltzmann equation at a constant relaxation time, on HSE06's bands with spin–orbit coupling, as our own script fitted them to its levels and r²SCAN's", "program": "The DFT code and BoltzTraP2 26.3.1", "known_error": "In our tests on five undoped semimetals at 300 K, it had the wrong sign in two, and missed the measured coefficients by 8 to 79 μV/K, while it gave another, Fe₂VAl, a false gap of about 1 eV. In later tests with the DFT code on ScAs and WSi₂, whose bands overlap by over 1 eV, it had the right signs, and missed their small coefficients by up to 7 μV/K. Our only test on a doped crystal whose bands overlap by over 0.1 eV in r²SCAN was Cu₃SbSe₄, which is really a semiconductor, and there it missed measured coefficients by up to 370 μV/K."}, "notes": ["Each mass is that of one parabolic band with as many holes and the same conductivity or Seebeck coefficient. Those are of the holes alone, and count the undoped crystal's own among them.", "The values without an axis are for grains of all orientations side by side.", "While one sign of carrier conducts, the coefficient depends on how the relaxation time changes with energy, and not on its length. The second set of values has scattering in proportion to the density of states, which in doped crystals missed measurements by more, nearly always falling short, and sometimes had the wrong sign. Among undoped semimetals it had the measured sign in CoSi, NbP, NbAs, TaAs and ScAs, but on r²SCAN's bands not in Fe₂VAl.", "Doping only moves the Fermi level in the static crystal's bands, which is crude at 10²¹ per cm³. Phonon drag and polarons are left out, and whether the crystal can be so doped or so heated isn't calculated."], "caution": "Some of these results are doubtful; see the notes after them.", "values": {"seebeck_coefficient_microvolt_per_K": null}, "structure": {"cell": {"a": 4.905, "c": 12.128}, "sites": [["Sr", "2a", 0, 0, 0], ["In", "4d", 0, 0.5, 0.25], ["In", "4e", 0, 0, 0.3856]], "relaxed_in": "r²SCAN", "starting_structure": "a calculated one from the Materials Project"}, "ground_state": {"method": "r²SCAN", "program": "dft", "energy_above_hull_meV_per_atom": 0, "magnetic_order": "none"}, "notes_on_the_results": {"notes": ["The interpolation misses further points by about 28 meV, which is more than our check allows. So the figures are only a guide, and aren't counted as this crystal's values.", "The bands are r²SCAN's, corrected by a fit to HSE06's own levels at 66 k-points. Near the edges the fit misses a point that is left out of it by about 19 meV, on average.", "The bands have an overlap of 1.18 eV, against an overlap of 1.13 eV in r²SCAN with spin–orbit coupling. A narrow gap or an overlap can change much with the method, and these results with it.", "Within 0.3 eV of their top, the valence bands have maxima at a point near k = (0.08, 0.07, 0.89) (8 valleys) and at a point near k = (0, 0, 0.48) (2 valleys, 0.11 eV lower). Here k is in the reciprocal axes of the conventional cell. Valleys with a barrier of under 15 meV between them count as one.", "BoltzTraP2 interpolated the bands from 707 k-points that symmetry leaves distinct, and misses further points in and around the overlap by about 28 meV.", "If the real crystal has a gap, even HSE06 may leave it too narrow or closed, since the structure was relaxed without one, which can move the bonds that set it.", "The undoped crystal's own electrons and holes change the coefficient by 10 μV/K or more up to 10²¹ per cm³ at 300 K, up to 10²¹ at 600 K and up to 10²¹ at 900 K, and the second set's often at heavier doping and lower temperature too. Those values hang on the overlap, and on giving electrons and holes the same relaxation time.", "The undoped values hang on the overlap, and the coefficient above all on the assumption that electrons and holes have the same relaxation time.", "The highest power factor is sought among the dopings of 10¹⁷ to 10²¹ per cm³ that give the coefficient the carriers' own sign, and leave the Fermi level within 0.5 eV of the overlap. At 900 K it is still rising at one of those limits. At 300, 600 and 900 K its coefficient is under 100 μV/K in size, so the carriers' own conduction of heat would leave a poor thermoelectric."]}, "run_times": {"this_property": ["r²SCAN+SOC single point with band energies, 9 runs (5 atoms, 400 k-points): from 7 s (bands at 4 k-points) to 22 s (bands at 184 k-points) on 16 vCPUs (AMD EPYC), summing to 2.1 min.", "Gaussian-process model of a hybrid's correction to the bands, 5 runs: 2 s each on 4 vCPUs (Intel Xeon), summing to 10 s.", "HSE06+SOC single point with band energies, 4 runs (5 atoms, 75 k-points, light settings): from 4.2 min (bands at 12 k-points) to 6.7 min (bands at 18 k-points) on 16 vCPUs (AMD EPYC), summing to 21 min.", "BoltzTraP2, band interpolation and Boltzmann transport (5 atoms, 6 bands, 707 irreducible k-points): 19 s on 4 vCPUs (Intel Xeon).", "BoltzTraP2, band interpolation and search for valleys (5 atoms, 6 bands, 707 irreducible k-points): 16 s on 4 vCPUs (Intel Xeon).", "Together these used 6.1 vCPU-hours."]}}